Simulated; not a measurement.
{"formula": "ErFe2B2", "space_group": "I4/mmm", "property": "optical response and colour of a metal", "method": {"name": "r²SCAN", "program": "our DFT code", "known_error": "In our tests on 21 metals, its reflectance near 633 nm missed the measured one by 4 percentage points in the median, but by 19 to 28 in copper, TiN and AuAl₂, and in an earlier test by 38 in VN."}, "notes": ["The spectrum is that of independent particles, without local fields or spin–orbit coupling. The free electrons' damping isn't calculated, but taken as 0.1 eV. The transitions between bands are smeared by 0.1 eV, and their lifetimes, which would smooth peaks and dips, are left out.", "A reflectance is a flat surface's at normal incidence, and the colour is that of its mirror reflection in daylight. They and ε are means over polarisations. The film is free-standing and has that mean ε, and the sunlight is AM1.5G. The sphere is far smaller than the wavelength, and a value for a range is a mean over photon energy.", "These are the figures of the magnetic order that is given, and can change much with that order. The plasma energy and colour can be far off if the moments are false. The 4f electrons of Er are held in the core, so every transition from or to them is missing.", "The lowest plasmon is taken as the first energy at which ε₁ rises through zero with an ε₂ under 2, or under 5 if that zero is sharp. The strongest peak of energy loss can lie far higher. Over 8 eV ε₁ often grazes zero, so the plasmon can be many eV wide, and another zero could have counted. Its energy hasn't been tested against measurement.", "The remaining notes are on the crystal's structure and ground state.", "Er is calculated as trivalent, with its 4f electrons held in the core, so their moment and levels are left out. Its PAW file is pslibrary's, regenerated with an added f projector that was set by agreement with VASP.", "r²SCAN puts the magnetic metals Cr, Fe and Co too low in energy beside many of their compounds, so one that has been made can seem unstable, most of all where that element is among its competing phases.", "r²SCAN can give a metal moments that are too large, or that the real one lacks, and can choose the wrong order."], "structure": {"cell": {"a": 3.46, "c": 9.474}, "sites": [["Er", "2a", 0, 0, 0], ["Fe", "4d", 0, 0.5, 0.25], ["B", "4e", 0, 0, 0.386]], "relaxed_in": "r²SCAN", "starting_structure": "a measured one from the Crystallography Open Database"}, "values": {"unscreened_plasma_energy_of_free_electrons_eV": 4.23, "least_unscreened_plasma_energy_over_polarisations_eV": 3.83, "polarisation_of_plasmon_and_onset": "along c", "lowest_plasmon_eV": 18.94, "interband_onset_eV": null, "reflectance_percent": {"450 nm": 49, "550 nm": 53, "633 nm": 52, "650 nm": 52}, "permittivity_at_633_nm": {"ε1": 4.0, "ε2": 21}, "interband_ε2": {"0.5 eV": 30, "0.75 eV": 30, "1 eV": 27, "1.25 eV": 28, "1.5 eV": 24, "2 eV": 21, "3 eV": 14, "5 eV": 7.6}, "colour_CIELAB": {"L*": 78, "a*": -2, "b*": 3, "C*": 4}, "sunlight_absorbed_by_an_opaque_piece_percent": 45, "daylight_through_a_10_nm_film_percent": 22, "width_of_hyperbolic_range_eV": 0.0, "absorption_of_a_small_sphere_in_water_um2_per_um3": {"400 to 700 nm": 15, "700 to 1350 nm": 5.4}, "mean_interband_ε2_from_800_to_2500_nm": 28}, "ground_state": {"method": "r²SCAN", "program": "our DFT code", "energy_above_hull_meV_per_atom": 46, "magnetic_order_without_4f_moments": "ferromagnetic"}, "notes_on_the_results": {"notes": ["The free electrons' plasma energy is 4.23 eV (3.8 across c and 4.9 along c). The plasmon is given for light polarised along c, where the crystal conducts best. That polarisation's ε₁ first rises through zero at 1.83 eV, but with an ε₂ of 15 that is too damped to count as a plasmon. The lowest zero that is sharp, or has little loss, is the plasmon at 18.94 eV.", "Up to 8 eV, the mean ε₂ of the transitions between bands has a local peak of 30 at 0.7 eV. For light polarised along c, the ε₂ of the transitions between bands is already over 1 at 0.3 eV, the lowest energy that is looked at, so no onset is given. A clear window, in which it stays under 1 just above the plasmon, is looked for only where the plasmon lies under 5 eV.", "At 633 nm, depending on the polarisation, it reflects 54% across c and 46% along c, a contrast of 8 points.", "The absorption of a small sphere of it in water has no strong, clear peak between 0.5 and 5 eV, but rises to 68 μm² per μm³ by 5 eV. The sphere's plasmon needs ε₁ near −3.5 and a small ε₂.", "From 2.27 eV to 4.68 eV, ε₁ is negative for one polarisation and positive for another, and that is the widest of several such stretches. But to count as hyperbolic it has to be larger in size than ε₂ in both, and no such range is 0.05 eV wide. Within that stretch it comes nearest at 3.24 eV, where ε is −3.5 + 13i across c and 3.4 + 12i along c."]}, "run_times": {"this_property": ["Our DFT code, r²SCAN single point with independent-particle optics (5 atoms, 1,568 k-points, 35 empty bands, spin-polarised): 11 min on 4 vCPUs (AMD EPYC)."]}}